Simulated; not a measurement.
{"formula": "Rb2LiCrI6", "space_group": "C2/m", "property": "lattice thermal conductivity", "of": {"temperature_K": 600}, "method": {"name": "the phonons' Boltzmann equation with three-phonon, four-phonon and isotope scattering but none by spins, and wave-like tunnelling between branches, on forces from r²SCAN+U+rVV10", "program": "The DFT code, phono3py 4.13 and FourPhonon 1.3, with our own scripts for the force constants", "known_error": "In our tests near 300 K, some in PBEsol, crystals that were too anharmonic for this method or had imaginary modes came out at 0.3 to 4 times the measured value."}, "notes": ["The crystal is taken as perfectly ordered, and any mixing of its elements on one kind of site, as in a solid solution, would usually lower the conductivity, and greatly if their masses differ widely.", "The forces are those of the antiferromagnetic state that was calculated, at 0 K. Heat that the spins carry is left out, and so is their scattering of phonons. That scattering would lower the lattice's part, above all where the spins are disordered. In our test at 300 K, MnF₂, MnO and MnTe, and NiO and Fe₂O₃ with a U, came out at 0.7 to 1.4 times their measured conductivities, but Cr₂O₃ at 3.4 times.", "An element's sites are numbered in the order in which the structure lists them.", "Wavevectors q are in the reciprocal axes of the conventional cell.", "The values leave out spin–orbit coupling.", "The remaining notes are on the crystal's structure and ground state.", "In our tests on five chlorides and bromides, the gap in r²SCAN with a U was up to 1.5 eV too narrow.", "With spin–orbit coupling a gap in r²SCAN+U+rVV10 is usually too narrow, so it needn't be nearer the real one than the gap without.", "r²SCAN+U+rVV10 can choose the wrong magnetic order, or give one to a crystal that really has none."], "caution": "Some of these results are doubtful; see the notes after them.", "values": {"conductivity_W_per_m_K": null}, "structure": {"cell": {"a": 13.514, "b": 7.971, "c": 7.006, "beta": 99.36}, "sites": [["Rb", "4i", 0.3338, 0, 0.2641], ["Li", "2a", 0, 0, 0], ["Cr", "2c", 0, 0, 0.5], ["I", "4i", 0.1672, 0, 0.7866], ["I", "8j", 0.0849, 0.2429, 0.2967]], "relaxed_in": "r²SCAN+U+rVV10 (U = 1 eV on Cr)", "starting_structure": "a calculated one, made by putting other elements into a structure from the Materials Project or the Crystallography Open Database and relaxing it with the learned potential PET-OMat"}, "ground_state": {"method": "r²SCAN+U+rVV10", "program": "dft", "energy_above_hull_meV_per_atom": 7, "magnetic_order": "antiferromagnetic"}, "notes_on_the_results": {"notes": ["The conductivity isn't settled, since in displacements as large as thermal motion's at 600 K the cubic forces are 34.2% of the harmonic ones, and we trust force constants of the lattice at rest only up to 30%. The fitted force constants give no imaginary phonon.", "Its phonons' widths are on average 36.1% of their frequencies, counting none as over 100%, where we trust this perturbation theory only up to 8%. Without four-phonon scattering, whose calculated rates are unsure once they are so high, the mean width would be 20.8%. The solution itself came to 0.16 W/(m K), as a mean over directions. That and the figures below may be far off, and count as no values. In our tests, crystals that were too anharmonic mostly came out at 0.4 to 0.9 times their measured conductivities, but CuI at 4 times. The force constants were fitted to the forces in 70 randomly displaced supercells, with Born charges found by perturbation theory with PBEsol+U, on the crystal as relaxed in that, with a U of 2.8 eV on Cr.", "By direction, the solution came to 0.15 W/(m K) along a, 0.14 along b and 0.19 along c.", "The heat capacity is 1.11 MJ/(m³ K). In displacements as large as classical thermal motion's, the cubic forces are 34% of the harmonic ones. The strongest bonds set that figure, which says little of a loosely held atom. Over all the modes, most of which carry little heat, the phonons' widths are on average 36.1% of their frequencies, and would be 20.8% without four-phonon scattering. Four-phonon collisions make 37% of the scattering of those that carry the heat.", "Half of the heat is carried by phonons below 18 cm⁻¹, and nine tenths below 74, in a spectrum that reaches 289 and whose widest gap runs from 125 to 174. Half is carried by free paths of over 1.5 nm, in modes that hold 1.1% of the heat capacity. Half is carried by phonons that are faster than 1.3 km/s, and half by those that live longer than 1.1 ps. These medians follow whichever modes still carry the heat, so more scattering can raise them.", "By frequency, in steps of 20 cm⁻¹ from zero, the shares of the heat are 56, 27, 5, 4, 3, 1 and 0%, with 5% above 140. By branch, counted from the lowest at each wavevector, the first 6 carry 33, 26, 8, 9, 6 and 2%, and the other 24 together 16%.", "These are the 8 modes with the largest shares of the heat on this mesh of 990 wavevectors, each with its number of equivalent wavevectors, its frequency, speed and lifetime, and their joint share: branch 1 at q = (1/5, 0, 0), ×2, 6 cm⁻¹, 1.9 km/s, 17 ps, 4.4%; branch 1 at q = (1/5, 1/9, 0), ×4, 7 cm⁻¹, 1.7 km/s, 9.2 ps, 3.3%; branch 2 at q = (0, 0, 1/11), ×2, 4 cm⁻¹, 1.3 km/s, 28 ps, 2.9%; branch 2 at q = (1/5, 0, −1/11), ×2, 8 cm⁻¹, 1.9 km/s, 11 ps, 2.8%; branch 1 at q = (1/5, 1/9, −1/11), ×4, 9 cm⁻¹, 1.9 km/s, 6.1 ps, 2.5%; branch 2 at q = (0, 1/9, 1/11), ×4, 11 cm⁻¹, 1.6 km/s, 4.7 ps, 1.4%; branch 3 at q = (1/5, 0, 0), ×2, 12 cm⁻¹, 2.4 km/s, 3.3 ps, 1.4%; branch 2 at q = (1/5, 1/9, −1/11), ×4, 10 cm⁻¹, 1.4 km/s, 4.7 ps, 1.0%. The modes nearest Γ also stand for the longer waves that the mesh misses, so their shares, and those of the lowest frequencies, depend on the mesh. The four-phonon rates are sampled at random, so the lifetime and share of a mode that is scattered mostly that way can be far off.", "It would be 30% higher without four-phonon scattering, the same with one isotope of each element, and the same by relaxation times, which treat every collision as resisting the flow. Tunnelling between modes gives 62% of it, or 0.10 W/(m K), which is left out of the shares of the heat above. Our own correction for the longest sound waves, which phono3py's mesh samples poorly, gives 4% of the conductivity. In grains of 100 nm, whose walls scatter every phonon, it is 0.15 W/(m K), or 94% as much. That includes 0.10 W/(m K) of tunnelling, which was calculated again with the walls' scattering added to the modes' widths. Of the heat in those grains, tunnelling aside, half is carried below 19 cm⁻¹ and nine tenths below 77, and the lowest three branches carry 65%. With tunnelling, the conductivity within such a grain is 0.14 W/(m K) along a, 0.14 along b and 0.18 along c. Tunnelling isn't calculated again for the mean values without four-phonon scattering and with one isotope of each element, but is held at 0.10 W/(m K).", "By the fitted force constants, the lowest optical mode at Γ is 14 cm⁻¹, with 99% of its kinetic energy on I (65% on I2 and 34% on I1); and the lowest mode of the waves that double the cell, at q = (1/2, 1/2, 0), is 15 cm⁻¹, moving the atoms mostly along c, with 82% of its kinetic energy on I (56% on I2 and 26% on I1) and 12% on Rb. Under 40 cm⁻¹ the fit can be off by tens of cm⁻¹, and can hide a weak instability. A mode can be low because its atoms are heavy, so these shares needn't show which atom is held most loosely.", "At 600 K its phonons are strongly damped. Heat then also shifts their frequencies, which is left out, and can change the value by a third or more.", "A separate calculation of its harmonic spectrum, by frozen waves, found no imaginary mode at its own wavevectors.", "The remaining notes are on the crystal's structure and ground state.", "The crystal's relaxation began in space group P-3m1 with 10 atoms in the primitive cell, and didn't keep that symmetry.", "The ground state's band edges weren't searched for again with spin–orbit coupling, so its gap with that may be too wide."]}, "run_times": {"this_property": ["Drawing of randomly displaced supercells: 1 s on 4 vCPUs (Intel Xeon).", "r²SCAN+U+rVV10 single point, 74 runs (spin-polarised): from 16 s (60 atoms, 2 k-points) to 7.1 min (100 atoms, 2×2×2 k-mesh) on 16 vCPUs, summing to 1.8 h.", "PBEsol+U single point (20 atoms, 18 k-points, spin-polarised): 20 s on 4 vCPUs (Intel Xeon).", "PBEsol+U relaxation, 2 runs (20 atoms, spin-polarised): 14 s (24 k-points, 6 steps) and 36 s (60 k-points, 2 steps) on 16 vCPUs.", "PBEsol+U single point with band energies, 3 runs (20 atoms, 60 k-points, spin-polarised): from 28 s (bands at 11 k-points) to 65 s (bands at 60 k-points) on 16 vCPUs (Intel Xeon), summing to 2.2 min.", "PBEsol+U DFPT permittivity and Born charges with their ground state (20 atoms, 36 k-points, further k-points of its own for the field's response, spin-polarised): 3.0 min on 16 vCPUs (Intel Xeon).", "phono3py and FourPhonon, phonon Boltzmann transport with three-phonon scattering and randomly sampled four-phonon processes, after a fit of force constants to given forces (10 atoms, 990 three-phonon q-points): 4.2 min on 16 vCPUs (AMD EPYC).", "Together these used 31 vCPU-hours."]}}